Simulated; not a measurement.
{"conductor": "Cu (fcc)", "boundary": "Σ79 (10 7 3)[-111] symmetric tilt boundary", "disorientation_deg": 34.0, "series": ["The resistance of grain boundaries in Cu (fcc): symmetric tilt about [-111]", "The resistance of the Σ79 (10 7 3)[-111] symmetric tilt boundary in cubic conductors"], "method": "Landauer transmission at zero bias between two semi-infinite perfect crystals, from plane-wave PAW DFT in our DFT code, in r²SCAN, PBEsol and LAK (the meta-GGA of Lebeda, Aschebrock and Kümmel), all on one structure. The junction's potential comes from a slab of 335 atoms, with about 15 Å or more of each crystal, k-points that span 38 Å or more, a Gaussian smearing of 0.1 eV and no search for lower electronic states. Each crystal's potential comes from a bulk run of its own. The plane waves fade out smoothly around 450 eV in r²SCAN, 360 eV in PBEsol and 570 eV in LAK. The conductance per area, G, is averaged over the electrons' energies at 300 K, with the atoms at rest, and is summed over 612 inequivalent k-points in r²SCAN, which the program refined. With G₁ and G₂ the perfect crystals' ballistic conductances, the specific resistance is 1/G − (1/G₁ + 1/G₂)/2, a formula that takes the arriving electrons' directions to be randomised. 1 fΩ m² is 10⁻¹⁵ Ω m². In r²SCAN, PBEsol and LAK we left out the program's second self-consistent run, at 300 K and on refined k-points.", "structure_found_by": "The clean boundary is flat, ordered and at 0 K. 1,293 trials on interatomic potentials, ranked by the learned potential PET-MAD, proposed its forms. r²SCAN relaxed the best in a periodic bicrystal, whose boundaries are about 12 Å apart, and this is the lowest that ended soundly, or the simplest that ties with it. It was then set between two perfect crystals at r²SCAN's lattice, which were held at the offset of that bicrystal's grains, and r²SCAN relaxed the 18 Å between them again, in a slab with about 7 Å or more of each.", "tests": "On 15 ordered grain boundaries in 11 conductors, 25 Å of each crystal in the slab changed the resistance by at most 0.5%. Relaxing a region about 10 Å thicker around each of those boundaries changed its resistance by at most 2%. As a second code, SIESTA with TBtrans repeated 200 of our smaller ordered boundaries in PBEsol, on the same structures and by the same formula. Of those, 95 had a guest, and 183 were drawn at random. It gave no result on 2 more. Our DFT code's whole resistance differed from SIESTA's by a median 1.3%, and by at most 20%.", "lab_check": "This method missed its lab check. As a share of what measured polycrystals show for each boundary crossed, which is itself uncertain by up to twofold, the median resistance of clean coincidence boundaries was about 90% in Al, 20% in Cu and 20% in Ni. Against less certain measurements it was about 50% in Au and 80% in Mo. Aluminium's coherent twin resisted 9 times as much as in its one measurement, in each of two programs. Earlier studies by this method missed too, as real boundaries in bulk metals resisted more than the calculated ones.", "results": {"r²SCAN": {"specific_resistance_fOhm_m2": 0.144, "conductance_per_fOhm_m2": 0.9858, "perfect_crystal's_ballistic_conductance_per_fOhm_m2": 1.15, "percent_of_channels_reflected": 14.2, "program's_estimate_of_the_k_sum's_error_in_the_conductance_percent": 0.4}, "PBEsol": {"specific_resistance_fOhm_m2": 0.143, "conductance_per_fOhm_m2": 0.9881, "perfect_crystal's_ballistic_conductance_per_fOhm_m2": 1.15, "percent_of_channels_reflected": 14.1, "program's_estimate_of_the_k_sum's_error_in_the_conductance_percent": 0.4}, "LAK": {"specific_resistance_fOhm_m2": 0.149, "conductance_per_fOhm_m2": 0.9799, "perfect_crystal's_ballistic_conductance_per_fOhm_m2": 1.15, "percent_of_channels_reflected": 14.6, "program's_estimate_of_the_k_sum's_error_in_the_conductance_percent": 0.4}}, "range_across_methods_as_percent_of_their_mean": 4.2, "resistivity_that_one_such_boundary_across_a_line_every_10_nm_would_add_uOhm_cm": {"r²SCAN": 1.44, "PBEsol": 1.43, "LAK": 1.49}, "the_boundary": {"about": "In r²SCAN, for the clean boundary in the periodic bicrystal. A bond joins atoms within 3.05 Å. An atom is disturbed if its neighbours lie, as a root mean square, over a tenth of the shortest bond from their places in either grain.", "lattice_constants_A": [3.576, 3.576, 3.576], "energy_J_m2": 0.979, "excess_volume_A3_per_A2": 0.29, "repeat's_area_A2": 80.4, "the_boundary's_plane_is": "no mirror or glide plane", "disturbed_atoms_per_nm2": 37.3, "net_bonds_missing_per_nm2": 19.9, "shortest_distances_A": {"bicrystal": {"Cu–Cu": 2.25}, "bulk": {"Cu–Cu": 2.53}}}, "its_electrons": {"method": "r²SCAN", "percent_reflected_at_0.15_eV_below_the_Fermi_level_at_it_and_0.15_eV_above": [13, 14, 15], "least_and_most_Bader_charge_e": {"between_the_crystals": {"Cu": [-0.08, 0.09]}, "in_the_lower_crystal": {"Cu": 0.0}}}, "structure": {"repeat_in_the_plane_A": [[6.1932, 0.0, 0.0], [-2.0644, 12.9746, 0.0]], "lower_crystal": {"fills_the_heights_below_A": 3.106, "vectors_A": [[6.1932, 0.0, 0.0], [-2.0644, 12.9746, 0.0], [2.0644, -3.8595, 0.1422]], "atoms_A": [["Cu", 0.024, 4.573, 6.021]]}, "atoms_between_A": [["Cu", 2.091, 3.914, 3.178], ["Cu", 4.152, 0.059, 3.318], ["Cu", 4.149, 9.171, 3.461], ["Cu", 0.023, 5.311, 3.594], ["Cu", 2.089, 1.452, 3.739], ["Cu", 2.085, 10.571, 3.881], ["Cu", 4.149, 6.708, 4.036], ["Cu", 0.03, 2.847, 4.177], ["Cu", 0.018, 11.96, 4.316], ["Cu", 2.082, 8.103, 4.452], ["Cu", 4.156, 4.248, 4.608], ["Cu", 0.021, 0.386, 4.746], ["Cu", 0.014, 9.496, 4.874], ["Cu", 2.088, 5.636, 5.016], ["Cu", 4.16, 1.793, 5.162], ["Cu", 4.145, 10.897, 5.317], ["Cu", 0.015, 7.027, 5.448], ["Cu", 2.1, 3.171, 5.602], ["Cu", 2.079, 12.296, 5.733], ["Cu", 4.138, 8.433, 5.889], ["Cu", 0.028, 4.57, 6.016], ["Cu", 2.086, 0.715, 6.148], ["Cu", 2.078, 9.834, 6.28], ["Cu", 4.152, 5.971, 6.465], ["Cu", 0.04, 2.114, 6.605], ["Cu", 0.008, 11.21, 6.731], ["Cu", 2.072, 7.351, 6.857], ["Cu", 4.165, 3.518, 7.05], ["Cu", 4.133, 12.622, 7.173], ["Cu", 0.001, 8.748, 7.279], ["Cu", 2.1, 4.895, 7.422], ["Cu", 4.161, 1.079, 7.548], ["Cu", 4.146, 10.162, 7.761], ["Cu", 0.011, 6.277, 7.877], ["Cu", 2.108, 2.435, 8.042], ["Cu", 2.065, 11.553, 8.144], ["Cu", 4.121, 7.69, 8.325], ["Cu", 0.028, 3.839, 8.443], ["Cu", -0.001, 12.946, 8.524], ["Cu", 2.081, 9.095, 8.633], ["Cu", 4.178, 5.23, 8.92], ["Cu", 0.042, 1.371, 9.044], ["Cu", 0.009, 10.435, 9.164], ["Cu", 2.065, 6.578, 9.264], ["Cu", 4.148, 2.833, 9.537], ["Cu", 4.11, 11.902, 9.62], ["Cu", -0.024, 8.004, 9.666], ["Cu", 2.099, 4.214, 9.806], ["Cu", 4.15, 0.381, 9.852], ["Cu", 4.208, 9.392, 10.253], ["Cu", 0.034, 5.526, 10.387], ["Cu", 2.114, 1.648, 10.471], ["Cu", 2.089, 10.724, 10.553], ["Cu", 4.097, 6.893, 10.75], ["Cu", 0.036, 3.084, 10.809], ["Cu", 0.027, 12.184, 10.833], ["Cu", 2.059, 8.324, 10.881], ["Cu", 0.25, 0.744, 11.923], ["Cu", 4.396, 4.621, 11.928], ["Cu", 0.12, 9.825, 11.971], ["Cu", 2.074, 5.95, 11.983], ["Cu", 4.208, 2.055, 11.993], ["Cu", 4.186, 11.156, 11.994], ["Cu", -0.03, 7.373, 11.998], ["Cu", 2.187, 3.491, 12.012], ["Cu", 2.191, 12.593, 12.013], ["Cu", 2.036, 8.288, 13.125], ["Cu", -0.004, 12.153, 13.158], ["Cu", 0.003, 3.045, 13.177], ["Cu", 4.08, 6.856, 13.232], ["Cu", 2.063, 10.692, 13.43], ["Cu", 2.066, 1.612, 13.504], ["Cu", -0.002, 5.491, 13.579], ["Cu", 4.186, 9.366, 13.715], ["Cu", 4.093, 0.357, 14.166], ["Cu", 2.044, 4.178, 14.213], ["Cu", -0.057, 7.97, 14.33], ["Cu", 4.067, 11.878, 14.368], ["Cu", 4.102, 2.805, 14.453], ["Cu", 2.029, 6.541, 14.727], ["Cu", -0.027, 10.404, 14.824], ["Cu", -0.006, 1.344, 14.954], ["Cu", 4.136, 5.201, 15.073], ["Cu", 2.04, 9.067, 15.361], ["Cu", -0.054, 12.913, 15.468], ["Cu", -0.024, 3.808, 15.545], ["Cu", 4.079, 7.664, 15.657], ["Cu", 2.021, 11.523, 15.849], ["Cu", 2.061, 2.398, 15.951], ["Cu", -0.031, 6.245, 16.11], ["Cu", 4.105, 10.133, 16.222], ["Cu", 4.113, 1.05, 16.457], ["Cu", 2.054, 4.865, 16.578], ["Cu", -0.043, 8.718, 16.713], ["Cu", 4.085, 12.592, 16.821], ["Cu", 4.116, 3.489, 16.945], ["Cu", 2.028, 7.321, 17.133], ["Cu", -0.038, 11.178, 17.263], ["Cu", -0.007, 2.085, 17.392], ["Cu", 4.107, 5.944, 17.525], ["Cu", 2.034, 9.805, 17.711], ["Cu", 2.037, 0.682, 17.842], ["Cu", -0.019, 4.54, 17.972], ["Cu", 4.092, 8.404, 18.098], ["Cu", 2.032, 12.265, 18.262], ["Cu", 2.053, 3.14, 18.391], ["Cu", -0.031, 6.997, 18.544], ["Cu", 4.099, 10.865, 18.672], ["Cu", 4.112, 1.762, 18.835], ["Cu", 2.042, 5.606, 18.978], ["Cu", -0.033, 9.463, 19.119], ["Cu", -0.027, 0.354, 19.248], ["Cu", 4.11, 4.219, 19.384], ["Cu", 2.035, 8.073, 19.539], ["Cu", -0.029, 11.929, 19.677], ["Cu", -0.017, 2.819, 19.817], ["Cu", 4.102, 6.68, 19.955], ["Cu", 2.038, 10.54, 20.11], ["Cu", 2.04, 1.42, 20.25], ["Cu", -0.025, 5.28, 20.394], ["Cu", 4.101, 9.141, 20.531], ["Cu", 4.104, 0.027, 20.678], ["Cu", 2.045, 3.883, 20.816], ["Cu", -0.026, 7.742, 20.962], ["Cu", 4.105, 11.605, 21.098]], "upper_crystal": {"fills_the_heights_above_A": 21.172, "vectors_A": [[-6.1932, 0.0, 0.0], [2.0644, -12.9746, 0.0], [-2.0644, 3.8595, 0.1422]], "atoms_A": [["Cu", 4.105, 8.402, 18.114]]}}, "run_times": ["r²SCAN relaxation between two leads, in our DFT code (223 atoms): 25 s on one H100.", "r²SCAN transmission in our DFT code (335 atoms): 774 s on one H100.", "PBEsol transmission in our DFT code (335 atoms): 697 s on one H100.", "LAK transmission in our DFT code (335 atoms): 1,133 s on one H100."]}